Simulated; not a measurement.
{"formula": "Ta2PtSe2S4", "space_group": "C2/m", "property": "one free layer's structure and bands, and the energy to peel it off the crystal", "method": {"name": "r²SCAN+rVV10", "program": "dft", "known_error": "In our tests its exfoliation energies lay within the wide scatter of measurements for three crystals and 35% under the one measurement for a fourth, and of gapless layers only graphene has been compared, whose work function it put 0.3 eV too low."}, "notes": ["The layer's values leave out spin–orbit coupling.", "The shortest contact between the crystal's layers is Se–Se.", "The layer was relaxed with about 14 Å of vacuum between its images, keeping its symmetry, and wasn't tested for distortions or unstable vibrations. Its cell is converged to about 0.3% by its stress, with any steps made between relaxations in fixed cells.", "The space group and the ground state are the bulk crystal's, as are the sizes of the errors in the later notes, though their warnings about the method hold for the layer too."], "caution": "Some of these results are doubtful; see the notes after them.", "values": {"exfoliation_energy_meV_per_Å2": 21.6, "exfoliation_energy_meV_per_atom": 73, "layer_band_gap_eV": 0.0, "layer_states_at_fermi_level_per_eV_per_atom": 0.16, "layer_band_overlap_eV": 0.3, "layer_work_function_eV": 5.41, "layer_magnetic_order": "none", "layer_thickness_between_outermost_nuclei_Å": 3.98, "layer_strain_when_freed_percent": {"least": -0.4, "greatest": -0.1}, "layer_spacing_in_the_crystal_Å": 6.12, "shortest_contact_between_layers_Å": 3.5}, "structure": {"free_layer": {"layer_group_in_its_standard_setting": "c2/m11", "cell": {"a": 3.318, "b": 9.288, "gamma": 100.29}, "columns": ["element", "x", "y", "height_Å"], "atoms": [["Pt", 0.0, 0.0, 0.0], ["Ta", 0.3486, 0.6971, -0.468], ["Ta", 0.6514, 0.3029, 0.468], ["Se", 0.9214, 0.8428, -1.991], ["Se", 0.0786, 0.1572, 1.991], ["S", 0.7578, 0.5156, -1.277], ["S", 0.1087, 0.2175, -1.217], ["S", 0.8913, 0.7825, 1.217], ["S", 0.2422, 0.4844, 1.277]], "relaxed_in": "r²SCAN+rVV10"}, "bulk_crystal": {"cell": {"a": 12.316, "b": 3.321, "c": 10.429, "beta": 119.15}, "sites": [["Pt", "2a", 0, 0, 0], ["Ta", "4i", 0.313, 0, 0.7017], ["Se", "4i", 0.2284, 0, 0.1338], ["S", "4i", 0.0171, 0, 0.233], ["S", "4i", 0.3389, 0, 0.4678]], "relaxed_in": "r²SCAN+rVV10", "starting_structure": "a calculated one from the Open Quantum Materials Database"}}, "ground_state": {"method": "r²SCAN+rVV10", "program": "dft", "energy_above_hull_meV_per_atom": 34, "magnetic_order": "none"}, "notes_on_the_results": {"notes": ["The layer's bands overlap only slightly, and the method makes gaps too narrow, so the real layer may have one."]}, "run_times": {"this_property": ["r²SCAN+rVV10 single point, 12 runs (9 atoms): from 7 s (102 k-points, cell with vacuum) to 53 s (1,122 k-points) on 16 vCPUs, summing to 4.4 min.", "r²SCAN+rVV10 relaxation in a fixed cell, 4 runs (9 atoms, 102 k-points, cell with vacuum): from 11 s (4 steps) to 18 s (5 steps) on 16 vCPUs (AMD EPYC), summing to 55 s.", "r²SCAN+rVV10 single point with band energies, 3 runs (9 atoms, 102 k-points, cell with vacuum): from 8 s (bands at 28 k-points) to 14 s (bands at 114 k-points) on 16 vCPUs (AMD EPYC), summing to 32 s.", "Together these used 93 vCPU-minutes."]}}